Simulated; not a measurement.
{"material": "amorphous SiO₂/largely crystalline HfO₂ with an oxide layer of 50% Gd and 50% Ti", "family": "dipole layers between amorphous silica and largely crystalline hafnia", "design": {"dopant": "Gd", "codopant": "Ti", "share": 50}, "added_cations_1e14_per_cm2": {"Gd": 3.63, "Ti": 3.63}, "method": "Learned potentials made this structure. NEP89 quenched the two films, and PET-MAD relaxed them, and then, with every mass set to 25 u, melted the middle of the stack at 5000 K, held it at 3200 K for 4.5 ps, cooled it to 1400 K in 9 ps and then to 100 K, and relaxed it. r²SCAN in VASP at 420 eV (PAW, Γ point, dipole correction) then relaxed it for up to 12 steps, towards 0.12 eV/Å. Atoms tagged 0 stayed where the potentials put them, and those tagged 2 moved as one body. A threshold shift is the vacuum step of a blank, which is the same stack with a layer of HfO₂, less this stack's. The learned potential is poor for open 4f shells, so it melted Y in place of Gd, and only the DFT relaxation tells the two apart. There Gd is trivalent, with its 4f electrons held in the core, so their levels are left out of the gap. Our DFT code has no PAW file of Eu, Gd or Yb with 4f in the core, so VASP calculated these cells. The undoped ones are our DFT code's.", "check_against_measurements": "This method missed its check: for six elements, differences between mean shifts were 0.32 V off, where 0.25 was allowed and predicting no change gives 0.44. That supports a large change's direction, and not its size. The other quantities are unchecked. Measured with Gd alone, in other stacks: about −0.35 V from a cap of unknown dose, though +0.11 V without the gate's silicon overlayer (Caraveo-Frescas et al., Applied Physics Letters, 2012). Measured with Ti alone, in other stacks: about +0.25 V for 1 nm of its oxide (Maeng et al., Applied Physics Letters 96, 082905, 2010).", "limits": "There is no silicon channel, gate metal or fixed charge, and the layer was put at the interface by hand. The potentials have no explicit long-range electrostatics. PET-MAD's energies favour large dipoles more than r²SCAN's do, so it probably exaggerates differences between layers. The slab's free faces can set its gap. The melt's height is fixed by an assumed volume for each oxide, which the added thickness mostly repeats.", "note": "This is one small glass. Its step scatters from glass to glass by 0.6 to 1.2 V, depending on the layer, so only the mean of many is a prediction. A state's shares are of its weight inside VASP's PAW spheres, and another division would give other shares.", "zero_of_the_shifts": "The blank only adds HfO₂ to HfO₂, which should shift nothing, yet its vacuum step lies 0.26 ± 0.05 V from that of the stack with no layer, for an unknown cause. So the zero of these shifts is unsure by about that much, and those from the blank were mostly more negative than the measured ones.", "threshold_shift_of_all_cells_V": {"mean": -0.309, "standard_error": 0.072, "cells": 126, "mean_from_the_stack_with_no_layer": -0.04}, "r2SCAN": {"vacuum_step_hafnia_less_silica_eV": 2.194, "slab_gap_eV": 1.568, "highest_filled_state_shares": {"Si": 0.0, "O": 0.94, "Hf": 0.06, "Gd": 0.0, "Ti": 0.0}, "lowest_empty_state_shares": {"Si": 0.01, "O": 0.11, "Hf": 0.0, "Gd": 0.05, "Ti": 0.83}, "threshold_shift_V": -3.989, "largest_force_left_eV_per_angstrom": 0.135, "dopants": {"Gd": {"effective_coordination_number": 5.12, "oxygen_bond_angstrom": 2.287, "share_of_its_oxygens_on_Si": 0.43, "share_of_its_oxygens_on_Hf": 0.57}, "Ti": {"effective_coordination_number": 4.07, "oxygen_bond_angstrom": 1.854, "share_of_its_oxygens_on_Si": 0.25, "share_of_its_oxygens_on_Hf": 0.62}}, "Si_O_Si_bridges": 41, "oxygens_on_one_Si": 13, "O_O_bonds": 0}, "structure_from_the_learned_potentials": {"cell_angstrom": [10.5, 10.5, 29.0], "elements": "Si O O Si O O Si O O O O O O O O O O O Si Si O Si O O O O Si Si O O Si O O Si Si O Si O Si Si O O O O Si Si O O O O O O O Si Si O O O Si Si Si O O Si O O O Si O O O Si O O O O Hf O O O O Hf O O O O Hf O O O O O O Hf O Hf O O Hf O O O O Hf Hf Hf Hf Hf O Hf Hf Hf Hf O Hf Hf Hf O Hf O O O O Hf O Hf O O O O O O O O O O Hf O O Hf O Hf O O Gd Ti O O Ti O O O O O O Ti O Gd O O O Gd O O Gd Ti", "tags": "0010011010001101100100001001101110110010011110000110110111001001011101011112112111121122221212222122122211212111212211221112211122121222112221121111111111111111111111", "positions_angstrom": [[9.808, 4.388, 5.978], [6.827, 3.411, 7.772], [9.108, 7.015, 12.325], [0.954, 9.727, 6.426], [6.502, 7.398, 5.43], [4.914, 6.658, 9.83], [2.983, 4.481, 9.105], [2.878, 5.903, 8.334], [8.63, 7.499, 9.766], [0.759, 0.532, 5.44], [5.803, 4.938, 5.982], [9.678, 7.114, 7.434], [10.256, 1.223, 16.021], [5.099, 9.862, 10.531], [9.866, 4.404, 7.593], [2.91, 8.231, 9.293], [1.68, 2.874, 12.361], [4.779, 7.23, 7.267], [6.358, 0.833, 6.414], [9.184, 0.42, 11.118], [8.28, 4.0, 5.584], [10.03, 7.358, 5.871], [0.396, 3.266, 5.486], [7.738, 0.859, 7.313], [6.329, 4.203, 10.179], [0.888, 8.255, 5.745], [6.811, 3.658, 6.176], [9.526, 7.913, 11.068], [2.349, 9.653, 11.596], [4.859, 0.7, 7.13], [10.499, 3.573, 8.799], [3.211, 7.24, 11.717], [5.359, 5.49, 12.184], [3.263, 0.778, 7.564], [5.79, 3.238, 9.01], [3.246, 4.8, 10.697], [3.914, 7.117, 8.61], [10.159, 9.804, 7.448], [7.114, 1.689, 13.003], [6.037, 6.415, 6.625], [4.265, 3.652, 8.591], [9.984, 4.934, 13.706], [5.686, 1.774, 9.667], [1.594, 3.676, 8.871], [4.189, 6.055, 11.157], [0.844, 1.93, 6.291], [7.196, 6.24, 7.784], [6.655, 10.052, 5.433], [10.175, 5.834, 5.304], [3.822, 1.333, 11.679], [9.783, 3.37, 10.146], [2.39, 1.992, 6.854], [0.637, 7.828, 10.744], [4.501, 0.8, 10.252], [7.415, 8.677, 5.827], [9.02, 9.384, 11.522], [0.076, 0.962, 11.722], [3.249, 0.903, 9.169], [9.21, 0.554, 7.96], [8.287, 7.394, 8.202], [4.946, 2.323, 16.891], [6.299, 2.237, 5.569], [8.869, 8.301, 5.183], [2.224, 8.271, 10.798], [10.222, 1.77, 7.49], [6.1, 2.992, 12.642], [8.08, 1.48, 11.662], [6.465, 4.31, 11.762], [7.6, 8.695, 7.469], [9.118, 0.514, 9.522], [2.43, 9.941, 7.094], [8.701, 5.712, 13.188], [6.257, 0.038, 20.125], [8.272, 2.233, 14.02], [9.513, 3.809, 16.54], [6.274, 9.059, 23.806], [7.395, 7.903, 17.68], [2.962, 0.316, 20.119], [2.776, 9.062, 23.808], [5.748, 8.131, 18.898], [4.211, 3.688, 17.373], [9.841, 9.834, 17.093], [8.152, 5.995, 17.973], [4.521, 6.656, 21.804], [8.335, 0.844, 17.456], [8.409, 9.259, 18.606], [4.519, 2.658, 23.38], [9.772, 6.62, 23.765], [1.023, 9.381, 21.995], [2.773, 3.807, 23.817], [0.611, 6.916, 18.615], [6.27, 1.366, 23.751], [3.583, 6.494, 17.842], [2.773, 10.496, 22.274], [1.015, 1.41, 21.795], [6.275, 10.497, 22.278], [4.519, 1.406, 21.794], [3.234, 8.336, 19.505], [9.774, 0.0, 22.281], [9.774, 9.064, 23.812], [6.146, 5.421, 20.09], [4.524, 9.379, 21.989], [8.023, 1.41, 21.798], [4.524, 7.912, 23.384], [0.809, 2.727, 17.017], [7.917, 4.716, 19.511], [1.02, 2.658, 23.385], [3.024, 5.087, 16.529], [6.268, 3.807, 23.807], [1.099, 0.835, 19.595], [7.96, 0.862, 19.485], [2.079, 8.076, 17.723], [8.025, 7.913, 23.385], [2.107, 1.238, 17.481], [6.271, 5.247, 22.284], [2.771, 5.248, 22.29], [4.547, 10.027, 19.137], [9.822, 5.026, 20.145], [1.023, 7.914, 23.39], [9.771, 1.368, 23.755], [5.375, 7.752, 13.923], [2.773, 5.435, 20.16], [0.299, 2.465, 18.907], [9.773, 5.25, 22.291], [8.026, 6.658, 21.802], [2.625, 0.172, 15.822], [5.003, 1.115, 17.967], [6.539, 9.333, 16.326], [8.024, 4.132, 21.997], [8.027, 9.381, 21.992], [0.75, 9.619, 18.521], [2.773, 6.619, 23.761], [9.729, 0.34, 20.223], [2.769, 1.365, 23.746], [1.022, 4.134, 22.003], [6.276, 6.617, 23.755], [8.335, 2.301, 16.102], [3.977, 9.668, 14.666], [4.518, 4.13, 21.992], [8.021, 2.661, 23.384], [9.77, 3.809, 23.817], [4.449, 6.71, 19.658], [1.69, 6.666, 16.167], [1.019, 6.661, 21.807], [10.109, 6.021, 16.583], [1.041, 5.448, 19.529], [4.232, 5.01, 14.744], [1.216, 9.308, 16.136], [5.737, 6.156, 14.622], [6.421, 2.719, 16.297], [7.555, 5.877, 14.302], [4.1, 1.783, 15.557], [6.275, 0.41, 13.316], [3.759, 9.315, 17.129], [5.741, 6.862, 16.264], [5.061, 8.654, 15.804], [7.724, 2.843, 19.125], [10.004, 3.14, 12.409], [8.012, 4.677, 12.064], [1.943, 3.621, 15.479], [9.152, 8.046, 16.413], [3.355, 3.055, 13.959], [1.349, 4.615, 17.848], [2.149, 0.903, 13.919], [4.762, 9.533, 12.656], [1.952, 1.026, 12.179]]}, "structure_after_r2SCAN": {"cell_angstrom": [10.5, 10.5, 29.0], "elements": "Si O O Si O O Si O O O O O O O O O O O Si Si O Si O O O O Si Si O O Si O O Si Si O Si O Si Si O O O O Si Si O O O O O O O Si Si O O O Si Si Si O O Si O O O Si O O O Si O O O O Hf O O O O Hf O O O O Hf O O O O O O Hf O Hf O O Hf O O O O Hf Hf Hf Hf Hf O Hf Hf Hf Hf O Hf Hf Hf O Hf O O O O Hf O Hf O O O O O O O O O O Hf O O Hf O Hf O O Gd Ti O O Ti O O O O O O Ti O Gd O O O Gd O O Gd Ti", "tags": "0010011010001101100100001001101110110010011110000110110111001001011101011112112111121122221212222122122211212111212211221112211122121222112221121111111111111111111111", "positions_angstrom": [[9.808, 4.388, 5.978], [6.827, 3.411, 7.772], [9.13, 7.063, 12.306], [0.954, 9.727, 6.426], [6.502, 7.398, 5.43], [4.915, 6.64, 9.816], [2.988, 4.484, 9.115], [2.878, 5.903, 8.334], [8.652, 7.511, 9.751], [0.759, 0.532, 5.44], [5.803, 4.938, 5.982], [9.678, 7.114, 7.434], [10.247, 1.416, 15.983], [5.118, 9.834, 10.5], [9.866, 4.404, 7.593], [2.921, 8.239, 9.282], [1.721, 2.919, 12.306], [4.779, 7.23, 7.267], [6.358, 0.833, 6.414], [9.226, 0.458, 11.118], [8.28, 4.0, 5.584], [10.03, 7.358, 5.871], [0.396, 3.266, 5.486], [7.738, 0.859, 7.313], [6.342, 4.196, 10.178], [0.888, 8.255, 5.745], [6.811, 3.658, 6.176], [9.554, 7.946, 11.055], [2.39, 9.68, 11.584], [4.859, 0.7, 7.13], [10.497, 3.632, 8.842], [3.218, 7.25, 11.706], [5.352, 5.488, 12.172], [3.263, 0.778, 7.564], [5.794, 3.232, 9.021], [3.246, 4.81, 10.697], [3.914, 7.117, 8.61], [10.159, 9.804, 7.448], [7.152, 1.729, 13.036], [6.037, 6.415, 6.625], [4.265, 3.652, 8.591], [10.052, 5.006, 13.645], [5.708, 1.751, 9.623], [1.592, 3.693, 8.858], [4.194, 6.063, 11.163], [0.844, 1.93, 6.291], [7.196, 6.24, 7.784], [6.655, 10.052, 5.433], [10.175, 5.834, 5.304], [3.878, 1.36, 11.639], [9.781, 3.446, 10.186], [2.39, 1.992, 6.854], [0.659, 7.852, 10.712], [4.531, 0.777, 10.242], [7.415, 8.677, 5.827], [9.042, 9.416, 11.476], [0.14, 0.973, 11.668], [3.265, 0.898, 9.16], [9.21, 0.554, 7.96], [8.287, 7.394, 8.202], [4.948, 2.484, 16.892], [6.299, 2.237, 5.569], [8.869, 8.301, 5.183], [2.247, 8.3, 10.801], [10.222, 1.77, 7.49], [6.132, 3.006, 12.625], [8.148, 1.52, 11.704], [6.48, 4.334, 11.765], [7.6, 8.695, 7.469], [9.116, 0.56, 9.516], [2.43, 9.941, 7.094], [8.739, 5.767, 13.181], [6.322, 0.208, 20.061], [8.271, 2.318, 14.061], [9.519, 3.981, 16.509], [6.325, 9.215, 23.717], [7.468, 8.083, 17.716], [2.984, 0.47, 20.047], [2.827, 9.218, 23.719], [5.782, 8.31, 18.851], [4.162, 3.826, 17.348], [9.872, 10.024, 17.068], [8.227, 6.204, 18.015], [4.572, 6.813, 21.715], [8.347, 0.993, 17.435], [8.485, 9.446, 18.59], [4.57, 2.815, 23.291], [9.823, 6.776, 23.676], [1.074, 9.537, 21.906], [2.823, 3.963, 23.728], [0.636, 7.124, 18.581], [6.321, 1.522, 23.662], [3.678, 6.71, 17.741], [2.824, 10.652, 22.186], [1.066, 1.567, 21.706], [6.326, 10.653, 22.189], [4.569, 1.562, 21.705], [3.276, 8.48, 19.476], [9.825, 0.157, 22.192], [9.825, 9.22, 23.724], [6.178, 5.579, 20.005], [4.574, 9.535, 21.9], [8.074, 1.566, 21.71], [4.575, 8.069, 23.296], [0.807, 2.903, 16.991], [7.961, 4.872, 19.506], [1.071, 2.815, 23.296], [2.999, 5.256, 16.563], [6.318, 3.964, 23.719], [1.129, 1.011, 19.554], [8.018, 1.048, 19.472], [2.105, 8.259, 17.723], [8.076, 8.069, 23.296], [2.121, 1.433, 17.416], [6.322, 5.403, 22.195], [2.822, 5.404, 22.201], [4.59, 10.199, 19.15], [9.869, 5.182, 20.085], [1.074, 8.071, 23.301], [9.822, 1.524, 23.666], [5.414, 7.779, 13.977], [2.846, 5.612, 20.077], [0.271, 2.604, 18.84], [9.824, 5.406, 22.202], [8.077, 6.815, 21.714], [2.688, 0.316, 15.847], [5.011, 1.276, 17.958], [6.531, 9.493, 16.352], [8.074, 4.289, 21.909], [8.078, 9.538, 21.903], [0.803, 9.803, 18.472], [2.824, 6.776, 23.672], [9.785, 0.498, 20.156], [2.82, 1.522, 23.657], [1.073, 4.29, 21.914], [6.327, 6.773, 23.666], [8.328, 2.474, 16.159], [4.011, 9.72, 14.712], [4.569, 4.286, 21.904], [8.072, 2.817, 23.296], [9.821, 3.966, 23.728], [4.508, 6.868, 19.609], [1.719, 6.849, 16.157], [1.07, 6.818, 21.718], [10.118, 6.196, 16.591], [1.077, 5.675, 19.544], [4.274, 5.168, 14.808], [1.257, 9.484, 16.112], [5.822, 6.223, 14.746], [6.415, 2.91, 16.287], [7.645, 5.957, 14.329], [4.14, 1.908, 15.533], [6.347, 0.418, 13.308], [3.77, 9.527, 17.169], [5.919, 6.97, 16.352], [5.062, 8.731, 15.922], [7.776, 3.022, 19.025], [10.031, 3.142, 12.495], [8.009, 4.748, 12.066], [1.94, 3.798, 15.437], [9.153, 8.262, 16.386], [3.378, 3.218, 13.972], [1.356, 4.794, 17.83], [2.21, 0.983, 13.903], [4.806, 9.528, 12.715], [2.018, 1.085, 12.163]]}, "run_times": ["melt and quench of 2 cells with the learned potential PET-MAD, 64 runs (166 atoms): 3,699 to 5,642 s each on 4 vCPUs (AMD EPYC).", "r²SCAN relaxation in VASP, 128 runs (166 atoms): 1,316 to 18,866 s each on 16 vCPUs (AMD EPYC, Intel Xeon).", "HSE06 single point in VASP, 4 runs (166 atoms): 1,279 to 2,992 s each on 16 vCPUs (AMD EPYC, Intel Xeon)."]}